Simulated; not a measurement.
{"formula": "Na6CdCl8", "space_group": "Fm-3m", "property": "point defect", "of": {"defect": "Cd on Na's site"}, "method": {"name": "HSE06 supercell at one k-point, with the atoms held where r²SCAN left them after a search in PBEsol, and corrected for its size", "program": "VASP 6.6.1, with our DFT code for the band gap and the permittivities, and pydefect 0.10.1 for the correction"}, "notes": ["Charges from +1 to −1 were calculated, in a supercell of 60 atoms whose images lie 11.2 Å apart. There, at one mean-value k-point, away from Γ, VASP relaxed eleven defect structures with PBEsol, and then, with r²SCAN, the best at each charge that the defect held. A relaxation stops, often at its first step in the second functional, once it is predicted to gain under 4 meV more in the first or 8 meV in the second, and that gain is counted. One that runs out of steps may have up to 50 meV left. The size correction (after Kumagai and Oba) uses a static permittivity of 5.4.", "Only the nearest neighbours are listed, so longer bonds may be left out.", "The remaining notes are on the crystal's structure and ground state.", "The gap of a halide in r²SCAN is typically 25 to 35% too narrow, by our tests."], "caution": "Some of these results are doubtful; see the notes after them.", "structure": {"cell": {"a": 11.217}, "sites": [["Na", "24d", 0, 0.25, 0.25], ["Cd", "4a", 0, 0, 0], ["Cl", "8c", 0.25, 0.25, 0.25], ["Cl", "24e", 0.2361, 0, 0]], "relaxed_in": "r²SCAN", "starting_structure": "a calculated one from the Materials Project"}, "values": {"host_band_gap_eV": 5.6, "stable_charges": [1, 0, -1], "transition_levels": [{"charges": "+1/0", "above_valence_band_eV": 4.45, "below_conduction_band_eV": 1.14}, {"charges": "0/-1", "above_valence_band_eV": 4.9, "below_conduction_band_eV": 0.7}]}, "ground_state": {"method": "r²SCAN", "program": "our DFT code", "energy_above_hull_meV_per_atom": 0, "magnetic_order": "none"}, "notes_on_the_results": {"notes": ["VASP then ran HSE06 on three of the defect's structures and on the perfect cell, with the atoms held. Those are the states that were stable in r²SCAN or might become so, and the hybrid hasn't tested any other charge. The valence-band top is the perfect cell's highest level, moved by r²SCAN's step from its k-point to the true top, and the gap of 5.6 eV is HSE06's by our DFT code.", "As the Fermi level rises through the gap, the defect's charge goes from +1 to 0, then −1. (+1/0) lies 4.45 eV above the valence-band top and 1.14 eV below the conduction-band bottom. (0/−1) lies 4.90 eV above the valence-band top and 0.70 eV below the conduction-band bottom.", "Counting from the valence-band top, the study from r²SCAN's energies, in the same gap, has (+1/0) at 4.43 eV; (0/−1) at 4.89 eV.", "At a charge of +1, it has 6 Cl at 2.69 Å, where Na had 6 Cl at 2.81 Å. At a charge of 0, with one unpaired electron and 62% of the atoms' spin on one Cd, it has 6 Cl at 2.93 Å, where Na had 6 Cl at 2.81 Å. At a charge of −1, it has 6 Cl at 3.06 to 3.16 Å and 2 Na at 3.68 Å, where Na had 6 Cl at 2.81 Å, and lies 0.3 Å off the site.", "In the study in r²SCAN, the last electron at a charge of −1 is bound hardly more deeply, if at all, than one that traps itself in the perfect crystal, which gains 0.87 eV with its self-interaction avoided. So it may belong or pass to the host, and that charge may not be stable. HSE06 often makes so wide a gap too narrow, by a few tenths of an eV or, in the widest, by over 2 eV, so levels may lie further from one edge or both than is given, and one just inside the true gap may be missed."], "on_the_method": {"known_error": "This sort of defect wasn't checked systematically, but donors' levels deeper than 0.1 eV were 0.3 eV from measured ones on average, and anion vacancies' 0.5 eV."}}, "run_times": {"this_property": ["Our DFT code, r²SCAN single point (15 atoms, 3×3×3 k-mesh): 8 s on 4 vCPUs (AMD EPYC).", "Our DFT code, HSE06 single point (15 atoms, 16 k-points): 18 s on 16 vCPUs (AMD EPYC).", "Our DFT code, r²SCAN single point with band energies (15 atoms, 4×4×4 k-mesh, bands at 4 k-points): 8 s on 4 vCPUs (AMD EPYC).", "Our DFT code, r²SCAN DFPT Γ-point phonons, permittivity and Born charges with their ground state (15 atoms, 3×3×3 k-mesh, further k-points of its own for the field's response): 25 s on 16 vCPUs (AMD EPYC).", "pydefect, finite-size charge corrections, 12 runs: 2 to 3 s each on 4 vCPUs (AMD EPYC), summing to 33 s.", "Its runs, timed or not, include those on the perfect crystal, and the semilocal search for the defect's structures."]}}